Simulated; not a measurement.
{"formula": "ZrTi2Al", "space_group": "Cmcm", "property": "Bader charges", "method": {"name": "r²SCAN, with Bader's analysis of the density", "program": "our DFT code", "known_error": "In our tests on over 100 crystals, our DFT code's and VASP's mean charges of an element differed by 0.01 e in the median, and by about 0.3 e at most, in perchlorates, where our DFT code's match a calculation with all the electrons."}, "notes": ["A Bader charge is not an oxidation state: in a salt it's usually smaller, and in an alloy it also counts how the atoms share the space.", "Our own script averages the atoms' charges, and gives any maximum of the density on a bond between two like atoms of a non-metal or metalloid to those atoms.", "Electrons between the atoms, as in an electride, count as an atom's unless the density has a maximum there."], "caution": "The crystal's structure or ground state is in some doubt; see the notes after the results.", "values": {"mean_charges_e": {"Zr": 0.49, "Ti": 0.4, "Al": -1.29}, "mean_basin_volumes_Å3": {"Zr": 19.1, "Ti": 15.5, "Al": 22.7}}, "structure": {"cell": {"a": 5.947, "b": 10.254, "c": 4.78}, "sites": [["Zr", "4c", 0, 0.1655, 0.25], ["Ti", "8g", 0.2318, 0.4194, 0.25], ["Al", "4c", 0, 0.6654, 0.25]], "relaxed_in": "r²SCAN", "starting_structure": "a calculated one from the Open Quantum Materials Database"}, "ground_state": {"method": "r²SCAN", "program": "our DFT code", "energy_above_hull_meV_per_atom": 23, "magnetic_order": "antiferromagnetic"}, "notes_on_the_results": {"notes": ["The remaining notes are on the crystal's structure and ground state.", "Learned potentials relaxed some other structures of this formula and put them higher, and DFT didn't calculate them, so one may still be lower.", "Only some starts reach its moments, and DFT often gives such a metal moments that the real one lacks, so this one's may not be real."]}, "run_times": {"this_property": ["Our DFT code, r²SCAN single point with Bader charges (8 atoms, 672 k-points, spin-polarised): 64 s on 16 vCPUs (AMD EPYC)."]}}